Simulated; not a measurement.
{"formula": "ZnS", "space_group": "P6_3mc", "property": "Raman spectrum", "method": {"name": "harmonic modes at Γ, from force constants, Born charges and Raman tensors by perturbation theory in r²SCAN, with Placzek's formula for a powder's areas at 532 nm and 300 K, off resonance", "program": "The DFT code, with our own scripts for the modes, their symmetries and their areas", "known_error": "In our tests on 40 insulators, half of 110 measured Raman lines were met within 1.4%, and nine in ten within 7%; the line of largest area was the one that is measured strongest in 8 of 10 crystals (whose spectra we took from memory), and no efficiency was set against a measured one."}, "notes": ["Strongest means of largest area. Widths aren't calculated, and a narrow line may stand taller.", "Only a few kinds of bond are examined in naming a mode's motion, so it may also stretch others.", "Polar modes are given at their transverse frequencies, with only the Raman area that is scattered within about 15 cm⁻¹ of those. Their longitudinal and oblique waves scatter at other frequencies, and are left out of the lines, the total and the shares.", "The remaining notes are on the crystal's structure and ground state.", "The gap in r²SCAN is typically 20 to 30% too narrow, by our tests."], "caution": "Some of these results are doubtful; see the notes after them.", "values": {"lines_allowed_by_symmetry": 28, "strongest_line_cm-1": 274, "strongest_line_percent_of_area": 41, "strongest_line_efficiency_1e-9_per_cm_per_sr": 15, "total_efficiency_1e-9_per_cm_per_sr": 37, "lines": [{"frequency_cm-1": 28, "symmetry": "E2", "area_percent_of_strongest": null, "kinetic_energy_and_motion": "Zn 68%, S 32%"}, {"frequency_cm-1": 28, "symmetry": "E2", "area_percent_of_strongest": null, "kinetic_energy_and_motion": "Zn 68%, S 32%"}, {"frequency_cm-1": 50, "symmetry": "E1", "area_percent_of_strongest": null, "kinetic_energy_and_motion": "Zn 71%, S 29%"}, {"frequency_cm-1": 50, "symmetry": "E1", "area_percent_of_strongest": "<1", "kinetic_energy_and_motion": "Zn 71%, S 29%"}, {"frequency_cm-1": 63, "symmetry": "E2", "area_percent_of_strongest": 1, "kinetic_energy_and_motion": "Zn 73%, S 27%"}, {"frequency_cm-1": 64, "symmetry": "E2", "area_percent_of_strongest": 4, "kinetic_energy_and_motion": "Zn 73%, S 27%"}, {"frequency_cm-1": 70, "symmetry": "E1", "area_percent_of_strongest": "<1", "kinetic_energy_and_motion": "Zn 75%, S 25%"}, {"frequency_cm-1": 70, "symmetry": "E1", "area_percent_of_strongest": "<1", "kinetic_energy_and_motion": "Zn 75%, S 25%"}, {"frequency_cm-1": 72, "symmetry": "E2", "area_percent_of_strongest": 2, "kinetic_energy_and_motion": "Zn 76%, S 24%"}, {"frequency_cm-1": 118, "symmetry": "A1", "area_percent_of_strongest": "<1", "kinetic_energy_and_motion": "Zn 75%, S 25%"}, {"frequency_cm-1": 119, "symmetry": "A1", "area_percent_of_strongest": 1, "kinetic_energy_and_motion": "Zn 75%, S 25%"}, {"frequency_cm-1": 187, "symmetry": "A1", "area_percent_of_strongest": "<1", "kinetic_energy_and_motion": "Zn 93%"}, {"frequency_cm-1": 188, "symmetry": "A1", "area_percent_of_strongest": "<1", "kinetic_energy_and_motion": "Zn 93%"}, {"frequency_cm-1": 273, "symmetry": "A1", "area_percent_of_strongest": 55, "kinetic_energy_and_motion": "S 67%, Zn 33%; stretches Zn–S"}, {"frequency_cm-1": 273, "symmetry": "E1", "area_percent_of_strongest": 54, "kinetic_energy_and_motion": "S 67%, Zn 33%; stretches Zn–S"}, {"frequency_cm-1": 274, "symmetry": "E2", "area_percent_of_strongest": 100, "kinetic_energy_and_motion": "S 68%, Zn 32%; stretches Zn–S"}, {"frequency_cm-1": 275, "symmetry": "E2", "area_percent_of_strongest": 9, "kinetic_energy_and_motion": "S 68%, Zn 32%; stretches Zn–S"}, {"frequency_cm-1": 277, "symmetry": "E1", "area_percent_of_strongest": 1, "kinetic_energy_and_motion": "S 71%, Zn 29%; stretches Zn–S"}, {"frequency_cm-1": 279, "symmetry": "E1", "area_percent_of_strongest": "<1", "kinetic_energy_and_motion": "S 71%, Zn 29%; stretches Zn–S"}, {"frequency_cm-1": 281, "symmetry": "E2", "area_percent_of_strongest": 6, "kinetic_energy_and_motion": "S 73%, Zn 27%; stretches Zn–S"}, {"frequency_cm-1": 284, "symmetry": "E2", "area_percent_of_strongest": "<1", "kinetic_energy_and_motion": "S 74%, Zn 26%; stretches Zn–S"}, {"frequency_cm-1": 285, "symmetry": "E1", "area_percent_of_strongest": "<1", "kinetic_energy_and_motion": "S 75%, Zn 25%; stretches Zn–S"}, {"frequency_cm-1": 287, "symmetry": "E1", "area_percent_of_strongest": "<1", "kinetic_energy_and_motion": "S 75%, Zn 25%; stretches Zn–S"}, {"frequency_cm-1": 288, "symmetry": "E2", "area_percent_of_strongest": "<1", "kinetic_energy_and_motion": "S 75%, Zn 25%; stretches Zn–S"}, {"frequency_cm-1": 338, "symmetry": "A1", "area_percent_of_strongest": 1, "kinetic_energy_and_motion": "S 93%; stretches Zn–S"}, {"frequency_cm-1": 338, "symmetry": "A1", "area_percent_of_strongest": 4, "kinetic_energy_and_motion": "S 92%; stretches Zn–S"}, {"frequency_cm-1": 340, "symmetry": "A1", "area_percent_of_strongest": 2, "kinetic_energy_and_motion": "S 75%, Zn 25%; stretches Zn–S"}, {"frequency_cm-1": 340, "symmetry": "A1", "area_percent_of_strongest": "<1", "kinetic_energy_and_motion": "S 76%, Zn 24%; stretches Zn–S"}], "optical_modes_by_where_symmetry_allows_them": {"Raman": "10E2", "Raman and infrared": "9A1 + 9E1", "neither Raman nor infrared": "10B1"}, "mean_electronic_permittivity": 5.42}, "measured": ["Measured on ZnS (phase not stated): electronic permittivity 5.13 (square of refractive index).", "Measured on ZnS (phase not stated): electronic permittivity 5.1.", "Measured on ZnS (phase not stated): electronic permittivity 5.2."], "structure": {"cell": {"a": 3.811, "c": 31.137}, "sites": [["Zn", "2a", 0, 0, 0], ["Zn", "2a", 0, 0, 0.2002], ["Zn", "2b", "1/3", "2/3", 0.1001], ["Zn", "2b", "1/3", "2/3", 0.4001], ["Zn", "2b", "1/3", "2/3", 0.8001], ["S", "2a", 0, 0, 0.0749], ["S", "2a", 0, 0, 0.2751], ["S", "2b", "1/3", "2/3", 0.1752], ["S", "2b", "1/3", "2/3", 0.475], ["S", "2b", "1/3", "2/3", 0.8751]], "relaxed_in": "r²SCAN", "starting_structure": "a measured one from the Crystallography Open Database"}, "ground_state": {"method": "r²SCAN", "program": "dft", "energy_above_hull_meV_per_atom": 0, "magnetic_order": "none"}, "notes_on_the_results": {"notes": ["Its lines under 50 cm⁻¹ aren't counted among the strongest, in the shares or in the efficiencies. They lie close to the laser's own line, and their areas go nearly as the inverse square of an unsure frequency. As calculated, and in percent of the strongest line above 50 cm⁻¹, those areas are 3 at 28, 36 at 28 and under 1 at 50 cm⁻¹.", "A spectrum might not resolve the strongest and the lines at 272.6, 273.4 and 275.1 cm⁻¹. As one line, they would have an efficiency of 32.9 × 10⁻⁹ per cm and steradian, but only vibrations that symmetry makes equal count as one line here.", "For the three strongest lines above 50 cm⁻¹, the sites with at least 15% of the kinetic energy are: S2 (21%) and S5 (20%) in the E2 line at 274 cm⁻¹; none in the A1 line at 273 cm⁻¹; S3 (16%) and S2 (15%) in the E1 line at 273 cm⁻¹. An element's sites are numbered in the structure's order.", "With a least direct gap of only 2.72 eV in r²SCAN, the Raman strengths are rough, and in our test a gap of 1.2 eV gave ZnO the wrong strongest line. They grow fast as a gap narrows, so any error in the gap shows in them, and a laser of 2.33 eV that is near the real gap, or above it, gives other strengths, by resonance.", "A separate calculation of its harmonic spectrum, by frozen waves, found no imaginary mode at its own wavevectors."]}, "run_times": {"this_property": ["r²SCAN DFPT Γ-point phonons, permittivity and Born charges with their ground state (20 atoms, 49 k-points, further k-points of its own for the field's response): 92 s on 16 vCPUs (AMD EPYC).", "r²SCAN DFPT Raman tensors and χ⁽²⁾ with their ground state (20 atoms, 36 k-points, 200-point k-mesh for the density and further k-points of its own for the field's response): 3.9 min on 16 vCPUs (AMD EPYC).", "Together these used 86 vCPU-minutes."]}}